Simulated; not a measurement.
{"formula": "Y3Ag3Bi4", "space_group": "I-43d", "property": "band gap", "method": {"name": "HSE06, without phonons or spin–orbit coupling, but for the values that name the coupling", "program": "dft", "known_error": "In our tests on 56 compounds of Tl, Pb or Bi, HSE06 without spin–orbit coupling missed the measured gap by 0.5 eV on average, and was usually too wide."}, "notes": ["HSE06's band edges were sought on its k-mesh, at points where the ground state's bands lie at or near their edges, and where its own levels pointed to a narrower gap. So a place that symmetry doesn't fix is usually taken from those bands, and is only rough.", "The change that spin–orbit coupling makes to the gap is from HSE06 made self-consistent with it.", "In our tests on 16 gaps under 4 eV, HSE06 with the coupling was 0.2 eV narrower than measured on average, and it can be 1 eV narrower in an ionic crystal.", "Coordinates of k are in the reciprocal axes of the conventional cell."], "caution": "The crystal's structure or ground state is in some doubt; see the notes after the results.", "values": {"band_gap_eV": 0.86, "gap_type": "indirect", "valence_top_at": "near k = (0.28, 0.28, 0)", "conduction_bottom_at": "Γ", "least_direct_gap_eV": 1.07, "least_direct_gap_at": "near k = (0.11, 0, 0)", "band_gap_with_spin_orbit_eV": 0.62, "least_direct_gap_with_spin_orbit_eV": 0.77}, "structure": {"cell": {"a": 10.082}, "sites": [["Y", "12a", 0.375, 0, 0.25], ["Ag", "12b", 0.875, 0, 0.25], ["Bi", "16c", 0.0877, 0.0877, 0.0877]], "relaxed_in": "r²SCAN+rVV10", "starting_structure": "a calculated one from the Alexandria database"}, "ground_state": {"method": "r²SCAN+rVV10", "program": "dft", "energy_above_hull_meV_per_atom": 123, "band_gap_eV": 0.71, "band_gap_with_spin_orbit_eV": 0.5, "magnetic_order": "none"}, "notes_on_the_results": {"notes": ["At their nearest, the two edges' k-points lie 0.24 Å⁻¹ apart.", "The coupling changes the ground state's gap by at most a third, and on average narrows its direct gaps by under a third of the least one, so the bands are taken not to be inverted by it.", "The remaining notes are on the crystal's structure and ground state.", "The ground state's band edges weren't searched for again with spin–orbit coupling, so its gap with that may be too wide."]}, "run_times": {"this_property": ["HSE06 single point with band energies, 2 runs (20 atoms): 30 s (2×2×2 k-mesh, bands at 3 k-points) and 65 s (3×3×3 k-mesh, bands at 5 k-points) on 16 vCPUs (AMD EPYC).", "HSE06+SOC single point with band energies (20 atoms, 3×3×3 k-mesh, bands at 3 k-points): 5.7 min on 32 vCPUs (AMD EPYC).", "Together these used 3.5 vCPU-hours."]}}